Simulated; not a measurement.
{"formula": "Cr3W(PO4)6", "space_group": "P1", "property": "band gap and magnetic moments under pressure", "method": {"name": "r²SCAN+U (U = 1 eV on Cr and 3 eV on W), from cells of slightly less and more volume with the shape and atoms relaxed, at 0 K", "program": "dft", "known_error": "In our tests of r²SCAN on nine mostly stiff crystals without moments, the gap's dE/d ln V was on average 1.0 eV from the measured one and its dE/dP 7 meV per GPa, though a soft crystal's error per GPa can be many times that, and those tests say nothing of a magnet's slopes."}, "notes": ["The slopes leave out spin–orbit coupling, which can change them.", "The remaining notes are on the crystal's structure and ground state.", "r²SCAN+U can choose the wrong magnetic order, or give one to a crystal that really has none.", "With a U, an order of the d orbitals can distort a crystal far more than it really does."], "caution": "The crystal's structure or ground state is in some doubt; see the notes after the results.", "structure": {"cell": {"a": 8.269, "b": 8.277, "c": 8.659, "alpha": 61.6, "beta": 61.64, "gamma": 60.09}, "sites": [["Cr", "1a", 0, 0, 0], ["Cr", "1a", 0.2056, 0.2193, 0.3548], ["Cr", "1a", 0.4999, 0.5048, 0.4848], ["W", "1a", 0.7135, 0.7189, 0.8424], ["P", "1a", 0.1119, 0.3837, 0.6667], ["P", "1a", 0.3144, 0.893, 0.179], ["P", "1a", 0.3807, 0.8331, 0.6654], ["P", "1a", 0.6054, 0.3181, 0.1803], ["P", "1a", 0.8281, 0.1168, 0.6691], ["P", "1a", 0.8847, 0.6114, 0.1838], ["O", "1a", 0.0205, 0.0924, 0.5092], ["O", "1a", 0.0418, 0.4052, 0.2091], ["O", "1a", 0.056, 0.2308, 0.8496], ["O", "1a", 0.0775, 0.3806, 0.5115], ["O", "1a", 0.1146, 0.964, 0.1559], ["O", "1a", 0.2333, 0.8511, 0.8501], ["O", "1a", 0.3142, 0.3746, 0.6301], ["O", "1a", 0.3354, 0.0497, 0.2034], ["O", "1a", 0.3375, 0.6965, 0.33], ["O", "1a", 0.367, 0.0261, 0.5093], ["O", "1a", 0.3748, 0.6766, 0.624], ["O", "1a", 0.3953, 0.3423, 0.2209], ["O", "1a", 0.4768, 0.8579, 0.9933], ["O", "1a", 0.5872, 0.7612, 0.687], ["O", "1a", 0.6301, 0.354, 0.3255], ["O", "1a", 0.6528, 0.4851, 0.9947], ["O", "1a", 0.6672, 0.314, 0.6353], ["O", "1a", 0.6934, 0.6276, 0.3406], ["O", "1a", 0.7511, 0.1221, 0.1586], ["O", "1a", 0.7597, 0.9565, 0.6951], ["O", "1a", 0.844, 0.6608, 0.0038], ["O", "1a", 0.857, 0.0598, 0.851], ["O", "1a", 0.9566, 0.586, 0.6981], ["O", "1a", 0.9607, 0.7611, 0.1493]], "relaxed_in": "r²SCAN+U (U = 1 eV on Cr and 3 eV on W)", "starting_structure": "a calculated one from the Materials Project"}, "values": {"gap_slope_with_pressure_meV_per_GPa": 29.7, "gap_slope_with_log_volume_eV": -1.83, "least_direct_gap_slope_with_log_volume_eV": -1.83, "log_moment_slope_with_log_volume": 0.61, "hydrostatic_bulk_modulus_GPa": 61.6}, "ground_state": {"method": "r²SCAN+U", "program": "dft", "energy_above_hull_meV_per_atom": 28, "band_gap_eV": 0.49, "band_gap_with_spin_orbit_eV": 0.49, "magnetic_order": "ferromagnetic"}, "notes_on_the_results": {"notes": ["With 2% less and more volume (steps of 0.02 in ln V), and the shape and atoms relaxed, in the same magnetic order, the pressure changes by +1.28 and −1.19 GPa, which is a bulk modulus of 61.6 GPa. Each 1% of volume changes a by 0.31%, b by 0.32% and c by 0.34%, and the angles too.", "The r²SCAN+U gap changes by +36 meV when squeezed and by −37 meV when stretched, so dE/d ln V is −1.83 eV and dE/dP is 29.7 meV per GPa.", "The gap stays direct, so the least direct gap has nearly the same slope.", "The integral of the spin density's size, which is 0.22 μB per atom, changes by −1.14% when squeezed and by +1.31% when stretched, so d ln m/d ln V is 0.61. The net moment doesn't change.", "The remaining notes are on the crystal's structure and ground state.", "The crystal's relaxation began in space group R3 with 34 atoms in the primitive cell, and didn't keep that symmetry.", "In our tests on oxides of tetravalent or pentavalent Cr, so narrow a gap in r²SCAN with a U was typically a quarter of HSE06's. So it may be several times too narrow, though the only one that we could set against measurement was too wide."]}, "run_times": {"this_property": ["r²SCAN+U relaxation in a fixed cell, 9 runs (34 atoms, 5×5×5 k-mesh, spin-polarised): from 2.2 min (1 step) to 11 min (8 steps) on 16 vCPUs (AMD EPYC), summing to 70 min.", "r²SCAN+U single point with band energies, 3 runs (34 atoms, 5×5×5 k-mesh, bands at 52 k-points, spin-polarised): 90 s to 2.3 min each on 16 vCPUs (AMD EPYC), summing to 5.7 min.", "Together these used 20 vCPU-hours."]}}